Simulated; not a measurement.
{"formula": "C9H9Br2CuN2", "space_group": "C2/m", "property": "lattice thermal conductivity", "of": {"temperature_K": 600}, "method": {"name": "the phonons' Boltzmann equation with three-phonon, four-phonon and isotope scattering, and wave-like tunnelling between branches, on forces from r²SCAN+rVV10", "program": "The DFT code, phono3py 4.13 and FourPhonon 1.3, with our own scripts for the force constants", "known_error": "In our tests near 300 K, some in PBEsol, crystals that were too anharmonic for this method or had imaginary modes came out at 0.3 to 4 times the measured value."}, "notes": ["An element's sites are numbered in the order in which the structure lists them.", "Wavevectors q are in the reciprocal axes of the conventional cell.", "The remaining notes are on the crystal's structure and ground state.", "r²SCAN binds monovalent Cu in halides too weakly against divalent Cu and the metal, by 0.3 to 0.5 eV for each Cu atom in our tests against measurement. So it makes the real CuCl, CuBr and CuI unstable, and halides with less Cu too stable.", "r²SCAN+rVV10 puts Cu's and Ag's filled d levels too high, so such a compound's gap is typically 0.6 to 1.1 eV too narrow, and can close."], "caution": "Some of these results are doubtful; see the notes after them.", "structure": {"cell": {"a": 15.306, "b": 6.165, "c": 10.927, "beta": 97.45}, "sites": [["N", "4i", 0.1091, 0, 0.5449], ["N", "4i", 0.2101, 0, 0.775], ["H", "4i", 0.0015, 0, 0.6405], ["H", "4i", 0.0926, 0, 0.8491], ["H", "4i", 0.1973, 0, 0.3585], ["H", "4i", 0.2167, 0, 0.9664], ["H", "4i", 0.3612, 0, 0.3711], ["H", "4i", 0.386, 0, 0.7662], ["H", "4i", 0.4531, 0, 0.5765], ["H", "8j", 0.1965, 0.3558, 0.0934], ["Cu", "4g", 0, 0.288, 0], ["C", "4i", 0.0729, 0, 0.6476], ["C", "4i", 0.1228, 0, 0.7649], ["C", "4i", 0.1984, 0, 0.5546], ["C", "4i", 0.2394, 0, 0.4465], ["C", "4i", 0.2523, 0, 0.671], ["C", "4i", 0.2618, 0, 0.8973], ["C", "4i", 0.3297, 0, 0.4547], ["C", "4i", 0.3443, 0, 0.6783], ["C", "4i", 0.3818, 0, 0.5704], ["Br", "4i", 0.0921, 0, 0.121], ["Br", "4i", 0.4252, 0, 0.1441]], "relaxed_in": "r²SCAN+rVV10", "starting_structure": "a measured one from the Crystallography Open Database"}, "values": {"conductivity_W_per_m_K": null}, "ground_state": {"method": "r²SCAN+rVV10", "program": "dft", "energy_above_hull_meV_per_atom": 247, "magnetic_order": "none"}, "notes_on_the_results": {"notes": ["The conductivity isn't settled, since the calculation gives its phonons a mean width of 21.2% of their frequencies, counting none as over 100%, which is too wide for the method, whose limit is 8%. That width may be the method's error, since the crystal has stiff bonds, with phonons up to 3201 cm⁻¹, and where such bonds swing, as in a molecular ion, this method can overstate four-phonon scattering. Without four-phonon scattering, whose calculated rates are unsure once they are so high, the mean width would be 5.9%. The fitted force constants give no imaginary phonon.", "Much of the heat would pass by tunnelling between modes, which this method overestimates in a crystal of weakly bound layers, chains or molecules. The solution itself came to 2.14 W/(m K), as a mean over directions. That and the figures below may be far off, and count as no values. In our tests, crystals that were too anharmonic mostly came out at 0.4 to 0.9 times their measured conductivities, but CuI at 4 times. The force constants were fitted to the forces in 70 randomly displaced supercells, with Born charges found by perturbation theory with r²SCAN.", "By direction, the solution came to 3.03 W/(m K) along a, 0.73 along b and 2.74 along c, and its principal values are 0.73, 2.60 and 3.11. The lowest lies along b. The lowest isn't settled, since much of it is tunnelling between modes, which this method overestimates across weakly bound layers or chains. The middle principal value, 2.60, may be too high, since 96% of it is tunnelling between modes, which this method overestimates across weakly bound chains or molecules.", "The heat capacity is 2.38 MJ/(m³ K). In displacements as large as classical thermal motion's, the cubic forces are 17% of the harmonic ones. The strongest bonds set that figure, which says little of a loosely held atom. Over all the modes, most of which carry little heat, the phonons' widths are on average 21.2% of their frequencies, and would be 5.9% without four-phonon scattering. Four-phonon collisions make 28% of the scattering of those that carry the heat.", "Half of the heat is carried by phonons below 28 cm⁻¹, and nine tenths below 95, in a spectrum that reaches 3201 and whose widest gap runs from 1632 to 3018. Half is carried by free paths of over 2.1 nm, in modes that hold 0.68% of the heat capacity. Half is carried by phonons that are faster than 1.4 km/s, and half by those that live longer than 1.4 ps. These medians follow whichever modes still carry the heat, so more scattering can raise them.", "By frequency, in steps of 20 cm⁻¹ from zero, the shares of the heat are 21, 47, 6, 14, 5, 1 and 2%, with 4% above 140. By branch, counted from the lowest at each wavevector, the first 6 carry 29, 28, 9, 3, 1 and 2%, and the other 132 together 28%.", "These are the 8 modes with the largest shares of the heat on this mesh of 90 wavevectors, each with its number of equivalent wavevectors, its frequency, speed and lifetime, and their joint share: branch 2 at q = (1/3, 1/5, 0), ×4, 25 cm⁻¹, 2.4 km/s, 2.1 ps, 6.8%; branch 1 at q = (1/3, 1/5, 0), ×4, 20 cm⁻¹, 2.0 km/s, 2.9 ps, 6.6%; branch 2 at q = (0, 1/5, 0), ×2, 15 cm⁻¹, 1.4 km/s, 7.7 ps, 5.1%; branch 1 at q = (0, 1/5, 0), ×2, 13 cm⁻¹, 1.2 km/s, 9.8 ps, 5.0%; branch 2 at q = (1/3, 0, 0), ×2, 16 cm⁻¹, 2.8 km/s, 2.7 ps, 4.3%; branch 1 at q = (1/3, 0, 0), ×2, 10 cm⁻¹, 1.3 km/s, 7.9 ps, 2.7%; branch 2 at q = (0, 0, 1/3), ×2, 24 cm⁻¹, 1.9 km/s, 2.0 ps, 2.4%; branch 10 at q = (2/3, 1/5, 1/3), ×4, 61 cm⁻¹, 3.2 km/s, 0.64 ps, 2.3%. The modes nearest Γ also stand for the longer waves that the mesh misses, so their shares, and those of the lowest frequencies, depend on the mesh. The four-phonon rates are sampled at random, so the lifetime and share of a mode that is scattered mostly that way can be far off.", "It would be 4% higher without four-phonon scattering, the same with one isotope of each element, and the same by relaxation times, which treat every collision as resisting the flow. Tunnelling between modes gives 95% of it, or 2.0 W/(m K), which is left out of the shares of the heat above. In grains of 100 nm, whose walls scatter every phonon, it is 2.14 W/(m K), or 100% as much. That includes 2.0 W/(m K) of tunnelling, which was calculated again with the walls' scattering added to the modes' widths. Of the heat in those grains, tunnelling aside, half is carried below 29 cm⁻¹ and nine tenths below 95, and the lowest three branches carry 65%. Tunnelling isn't calculated again for the mean values without four-phonon scattering and with one isotope of each element, but is held at 2.0 W/(m K).", "By the fitted force constants, the lowest optical mode at Γ is 37 cm⁻¹, moving the atoms mostly along b, with 53% of its kinetic energy on C (11% on C4 and 11% on C7), 20% on Br (11% on Br1), 13% on N (12% on N1) and 10% on Cu; and the lowest mode of the waves that double the cell, at q = (0, 0, 1/2), is 12 cm⁻¹, moving the atoms mostly along b, with 60% of its kinetic energy on Br (30% on Br1 and 30% on Br2), 24% on Cu and 10% on C. Under 40 cm⁻¹ the fit can be off by tens of cm⁻¹, and can hide a weak instability. A mode can be low because its atoms are heavy, so these shares needn't show which atom is held most loosely.", "At 600 K its phonons are strongly damped. Heat then also shifts their frequencies, which is left out, and can change the value by a third or more. The widths and the four-phonon share may be too high, and the conductivity too low, since the crystal has stiff bonds, with phonons up to 3201 cm⁻¹, and where such bonds swing, as in a molecular ion, this method can overstate four-phonon scattering. Hydrogen's zero-point motion is large, and its effect on the force constants is left out. In our test, r²SCAN gave LiH 1.5 times its measured conductivity, and NaH 3 times a pressed pellet's.", "In its harmonic spectrum, by frozen waves, a mode at Γ or on the zone's boundary is too soft, beside the calculation's noise, to be sure of its frequency or that it's real."]}, "run_times": {"this_property": ["Drawing of randomly displaced supercells: 7 s on 4 vCPUs (Intel Xeon).", "r²SCAN+rVV10 single point, 74 runs: from 15 s (138 atoms, 2×2×2 k-mesh) to 5.8 min (230 atoms, 40 k-points) on 16 vCPUs, summing to 73 min.", "r²SCAN DFPT permittivity and Born charges with their ground state (46 atoms, 72 k-points, further k-points of its own for the field's response): 3.4 min on 16 vCPUs (Intel Xeon).", "phono3py and FourPhonon, phonon Boltzmann transport with three-phonon scattering and randomly sampled four-phonon processes, after a fit of force constants to given forces (46 atoms, 90 three-phonon q-points): 22 min on 16 vCPUs (AMD EPYC).", "Together these used 26 vCPU-hours."]}}